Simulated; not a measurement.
{"formula": "MgAl2S4", "space_group": "Pnma", "property": "point defect", "of": {"defect": "Al on Mg's site"}, "method": {"name": "r²SCAN supercell at one k-point, searched from several starting structures in PBEsol, corrected for its size, and set against HSE06's band edges", "program": "VASP 6.6.1, with our DFT code for the band edges and the permittivity, and pydefect 0.10.1 for the correction", "known_error": "This sort of defect wasn't checked systematically, but donors' levels deeper than 0.1 eV were 0.4 eV from measured ones on average, and anion vacancies' 0.6 eV; formation energies were 0.5 eV off for Schottky and Frenkel pairs, nearly all in halides, and a like calculation of neutral oxygen vacancies was 0.8 eV off."}, "notes": ["Charges from +1 to −1 were calculated, in a supercell of 112 atoms whose images lie 13.9 Å apart. There, at one mean-value k-point, away from Γ, VASP relaxed eleven defect structures with PBEsol, and then, with r²SCAN, the best at each charge that the defect held. A relaxation stops, often at its first step in the second functional, once it is predicted to gain under 4 meV more in the first or 8 meV in the second, and that gain is counted. One that runs out of steps may have up to 50 meV left. The size correction (after Kumagai and Oba) uses a static permittivity of 9.3 to 10.1 by axis.", "The remaining notes are on the crystal's structure and ground state.", "The gap in r²SCAN is typically 20 to 30% too narrow, by our tests."], "caution": "Some of these results are doubtful; see the notes after them.", "values": {"host_band_gap_eV": 4.06, "stable_charges": [1, 0], "further_charges_may_be_stable": true, "transition_levels": [{"charges": "+1/0", "above_valence_band_eV": null, "below_conduction_band_eV": null}], "formation_energy_with_fermi_level_at_valence_band_top_eV": {"+1": -2.28, "0": null}, "formation_energy_with_fermi_level_in_mid_gap_eV": -0.24, "growth_for_these_energies": {"favours_the_defect": "most", "chemical_potentials_from_elements_at_0_K_eV": {"Al": 0.0, "Mg": -1.51}, "in_equilibrium_with": ["elemental Al", "solid Al₂S₃ from the Materials Project"]}, "opposite_growth": {"chemical_potentials_from_elements_at_0_K_eV": {"Al": -3.23, "Mg": -3.35}, "in_equilibrium_with": ["elemental S", "solid MgS from the Materials Project"], "adds_to_formation_energy_eV": 1.39}, "unpaired_electrons": {"+1": 0, "0": 1}}, "structure": {"cell": {"a": 12.549, "b": 7.234, "c": 5.925}, "sites": [["Mg", "4c", 0.2347, 0.25, 0.4979], ["Al", "4a", 0, 0, 0], ["Al", "4c", 0.4149, 0.25, 0.91], ["S", "4c", 0.0739, 0.25, 0.7711], ["S", "4c", 0.4158, 0.25, 0.2868], ["S", "8d", 0.158, 0.5048, 0.2396]], "relaxed_in": "r²SCAN", "starting_structure": "a measured one from the Crystallography Open Database"}, "ground_state": {"method": "r²SCAN", "program": "our DFT code", "energy_above_hull_meV_per_atom": 0, "magnetic_order": "none"}, "notes_on_the_results": {"notes": ["Aligned by the mean electrostatic potential, HSE06's valence-band top lies 0.44 eV below r²SCAN's, and its conduction-band bottom 0.08 eV above r²SCAN's, whose gap is 3.53 eV with the supercell's settings. Unless it is said below, a deep level stays put while those edges move, so its depth changes by that edge's shift.", "It isn't known whether the defect can turn negative.", "At a charge of +1, it has 6 S at 2.46 to 2.51 Å, where Mg had 6 S at 2.58 to 2.65 Å. At a charge of 0 the defect has the localised electron. 42% of its orbital is on one Al, with 25% in all on four S nearby. The Al's 6 bonds to S, of 2.46 to 2.51 Å, lengthen by between 0.05 and 0.11 Å.", "The following capture's numbers are only for information, and aren't settled, since the energy of one of its two charges isn't. At a charge of 0 the defect can capture a hole from the valence-band top, which frees 3.39 eV. The atoms then move, by 1.8 amu^½ Å in mass-weighted distance, and give 0.48 eV to phonons, so the emission peaks at 2.91 eV. Of that relaxation, 0.15 eV is the correction for the cell's size, mostly for the ions' polarisation beyond it. The motion and its forces are only those within the cell. By the forces that set off that motion, the phonons' mean energy is 40 meV, and so the Huang–Rhys factor is 12. That makes the band 0.33 eV wide at half its height in the cold, and 0.41 eV at 300 K. The two states' parabolas cross 4.4 eV up, which is the classical barrier to capture without light. Any error in HSE06's gap passes into these energies.", "At a charge of −1 the extra electrons spread widely from each of the search's usual starting structures that settled in PBEsol, whose conduction band lies too low. So four distorted starting structures were relaxed again at a k-point where that band lies 0.44 eV higher. None gave a settled structure with those electrons localised in the gap. A DX centre isn't ruled out.", "These further numbers aren't settled. A state at a charge of −1 isn't counted, since this method can't put a further, loosely held electron on the same footing as the trapped first one. If it is counted, then by r²SCAN's own states, at +1, 0 and −1, without the trapped one, (0/−1) lies 0.02 eV below the conduction-band bottom. A carrier in a wide orbital is counted from its band edge there, and moves with it from r²SCAN to HSE06. The energy of so spread an electron depends on the cell. At its one k-point, the perfect crystal's lowest empty level lies 0.00 eV above the conduction-band bottom.", "At a charge of 0 the electron is loosely trapped. In our tests such ones came out up to 1.1 eV deeper than in HSE06, so that charge's energy and levels aren't settled.", "These numbers aren't settled, and are only for information. With the Fermi level at the valence-band top, the formation energy came out at 1.11 eV at a charge of 0. A localised carrier's energy is from an orbital of the distorted cell without it, and moves with its band edge from r²SCAN to HSE06. Counted from the valence-band top, the runs put the level (+1/0) at 3.39 eV.", "With the Fermi level less than 2.28 eV above the valence-band top its energy is below zero, so it would form until it had pushed the Fermi level back.", "Only the nearest neighbours are listed, so longer bonds may be left out. HSE06 often makes so wide a gap too narrow, by a few tenths of an eV or, in the widest, by over 2 eV, so levels may lie further from one edge or both than is given, and one just inside the true gap may be missed. The edges' error also passes into the formation energies of charged states, and of those with a shallow or localised carrier.", "The remaining notes are on the crystal's structure and ground state.", "Only estimates put some other structures of this formula higher, so one may still be lower. They rest on stored DFT results in ABINIT's r²SCAN, shifted by a fit to the scale of our DFT code's r²SCAN. Only the shift depends on structures that a learned potential relaxed."]}, "run_times": {"this_property": ["Our DFT code, r²SCAN single point (28 atoms, 16 k-points): 13 s on 4 vCPUs (AMD EPYC).", "Our DFT code, HSE06 single point with band energies (28 atoms, 18 k-points, bands at 4 k-points): 3.2 min on 16 vCPUs (AMD EPYC).", "Our DFT code, r²SCAN single point with band energies (28 atoms, 40 k-points, bands at 4 k-points): 18 s on 4 vCPUs (AMD EPYC).", "Our DFT code, r²SCAN DFPT Γ-point phonons, permittivity and Born charges with their ground state (28 atoms, 16 k-points, further k-points of its own for the field's response): 67 s on 16 vCPUs (AMD EPYC).", "pydefect, finite-size charge corrections, 17 runs: 2 to 3 s each on 4 vCPUs, summing to 43 s.", "Its runs, timed or not, include those on the perfect crystal, and any on an element, but not those behind its hull of competing phases."]}}